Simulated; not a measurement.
{"material": "amorphous Ta₀.₇Y₀.₃O₁.₆N₀.₄ on GaN", "family": "amorphous insulators on GaN and silicon carbide", "design": {"channel": "GaN", "host": "Ta", "guest": "Y", "share": 0.3, "nitrogen": 0.2}, "what": "one periodic stack of amorphous Ta₀.₇Y₀.₃O₁.₆N₀.₄ and GaN(0001), with two interfaces", "formula": "Ga120Ta25Y11H18N136O64", "method": "Quenched from the melt with the learned potential PET-MAD, and partly relaxed in r²SCAN with the channel's inner planes held. The barriers use this stack's line-up, HSE06 edges for the channel, and dielectric-dependent PBE0 edges for the vibrating glass. The channel is two mirrored halves, whose backs are capped with hydrogen and face each other across a gap.", "check_against_measurements": {"summary": "Barriers for holes were compared with 18 photoemission values from three groups, mostly of simple oxides on GaN. A change of insulator within one group's values was 0.63 eV off, against 1.03 eV for predicting no change, but among the metal oxides alone it was hardly better than predicting no change. Barriers for electrons failed the same check (1.6 eV off, no better than no change), and oxynitrides, the interface's own dipole and the other properties are unchecked.", "properties": {"barrier for holes": {"bar": "missed, with an error in a change of 0.63 eV, where 0.5 was allowed and predicting no change gives 1.03", "least_change_taken_as_resolved": "0.65 eV"}}, "failed": {"barrier for electrons": "an error in a change of 1.63 eV, against a bar of 0.50 and 1.60 for predicting no change"}}, "known_limit": "Against 12 measured cases on GaN and SiC, ten of this method's conduction edges were within about 0.8 eV, as often high as low. MgO's was about 3 eV too low, and that of an oxide of Al and Ti 1.5 eV too high. So a change in the barrier for electrons between insulators was no better than predicting none.", "caveats": ["By our own rule, a cell is partly crystallised if its cations' strongest Bragg peak is over half a perfect crystal's. Glassy ones have 0.15 to 0.4 of it, and some lie between.", "The hybrid's gaps of these glasses can miss those of real films by about 2 eV either way. Silica's is 9.9 eV against a measured 8.9 (Afanas'ev and Stesmans, 2000), and MgO's barriers on GaN are 2.3 eV for holes and 0.1 for electrons, against a measured 1.2 and 2.8 (Supardan and colleagues, 2019)."], "against_photoemission": "This very pair wasn't compared. In the check's Ta₂O₅ on GaN, the insulator's conduction edge over the channel's valence edge is 0.78 eV above one group's measured value, and the barrier for holes is 0.44 eV above one group's measured value. Nitrogen moves the valence edge, and this design may miss by another amount.", "quench_ps": 13.8, "partly_crystallised": false, "strongest_bragg_peak_of_the_cations": 0.23, "barriers_ev": {"electrons": 1.229, "holes": 0.092}, "r2scan_gap_at_one_k_point_ev": 1.427, "largest_force_left_ev_angstrom": 0.102, "structure_from_learned_potential": {"lattice_angstrom": [[9.567, 5.524, 0.0], [-9.567, 5.524, 0.0], [0.0, 0.0, 47.171]], "sites_fractional": [["Ga", 0.9985, 0.499, 0.5944], ["Ga", 0.1607, 0.8254, 0.5955], ["Ga", 0.0023, 0.9968, 0.5949], ["Ga", 0.1649, 0.3284, 0.5966], ["Ga", 0.3347, 0.6638, 0.5918], ["Ga", 0.3266, 0.1589, 0.5958], ["Ga", 0.4904, 0.4883, 0.5939], ["Ga", 0.6623, 0.8385, 0.5944], ["Ga", 0.4928, 0.9963, 0.5972], ["Ga", 0.664, 0.3315, 0.5983], ["Ga", 0.8335, 0.6666, 0.5947], ["Ga", 0.8332, 0.166, 0.5884], ["N", 0.1652, 0.6623, 0.5805], ["N", 0.3284, 0.9943, 0.5818], ["N", 0.1661, 0.1638, 0.5805], ["N", 0.328, 0.4941, 0.5804], ["N", 0.4974, 0.8357, 0.5806], ["N", 0.497, 0.3238, 0.5816], ["N", 0.6614, 0.6667, 0.5827], ["N", 0.8339, 0.9988, 0.5814], ["N", 0.663, 0.1631, 0.583], ["N", 0.8297, 0.4957, 0.5819], ["N", 0.9985, 0.8295, 0.5806], ["N", 0.9992, 0.3331, 0.5812], ["Ga", 0.1663, 0.6668, 0.5394], ["Ga", 0.3324, 0.9994, 0.5404], ["Ga", 0.1674, 0.1666, 0.5399], ["Ga", 0.3325, 0.4985, 0.5394], ["Ga", 0.4998, 0.8344, 0.5394], ["Ga", 0.4994, 0.3313, 0.5403], ["Ga", 0.666, 0.6664, 0.5404], ["Ga", 0.834, 0.9984, 0.5391], ["Ga", 0.664, 0.1665, 0.54], ["Ga", 0.8324, 0.4991, 0.5403], ["Ga", 0.0003, 0.8328, 0.5397], ["Ga", 0.0022, 0.3352, 0.5392], ["N", 0.0, 0.5, 0.5262], ["N", 0.1667, 0.8333, 0.5262], ["N", 0.0, 0.0, 0.5262], ["N", 0.1667, 0.3333, 0.5262], ["N", 0.3333, 0.6667, 0.5262], ["N", 0.3333, 0.1667, 0.5262], ["N", 0.5, 0.5, 0.5262], ["N", 0.6667, 0.8333, 0.5262], ["N", 0.5, 0.0, 0.5262], ["N", 0.6667, 0.3333, 0.5262], ["N", 0.8333, 0.6667, 0.5262], ["N", 0.8333, 0.1667, 0.5262], ["Ga", 0.0, 0.5, 0.4847], ["Ga", 0.1667, 0.8333, 0.4847], ["Ga", 0.0, 0.0, 0.4847], ["Ga", 0.1667, 0.3333, 0.4847], ["Ga", 0.3333, 0.6667, 0.4847], ["Ga", 0.3333, 0.1667, 0.4847], ["Ga", 0.5, 0.5, 0.4847], ["Ga", 0.6667, 0.8333, 0.4847], ["Ga", 0.5, 0.0, 0.4847], ["Ga", 0.6667, 0.3333, 0.4847], ["Ga", 0.8333, 0.6667, 0.4847], ["Ga", 0.8333, 0.1667, 0.4847], ["N", 0.1667, 0.6667, 0.4711], ["N", 0.3333, 1.0, 0.4711], ["N", 0.1667, 0.1667, 0.4711], ["N", 0.3333, 0.5, 0.4711], ["N", 0.5, 0.8333, 0.4711], ["N", 0.5, 0.3333, 0.4711], ["N", 0.6667, 0.6667, 0.4711], ["N", 0.8333, 1.0, 0.4711], ["N", 0.6667, 0.1667, 0.4711], ["N", 0.8333, 0.5, 0.4711], ["N", 0.0, 0.8333, 0.4711], ["N", 1.0, 0.3333, 0.4711], ["Ga", 0.1667, 0.6667, 0.4296], ["Ga", 0.3333, 1.0, 0.4296], ["Ga", 0.1667, 0.1667, 0.4296], ["Ga", 0.3333, 0.5, 0.4296], ["Ga", 0.5, 0.8333, 0.4296], ["Ga", 0.5, 0.3333, 0.4296], ["Ga", 0.6667, 0.6667, 0.4296], ["Ga", 0.8333, 1.0, 0.4296], ["Ga", 0.6667, 0.1667, 0.4296], ["Ga", 0.8333, 0.5, 0.4296], ["Ga", 0.0, 0.8333, 0.4296], ["Ga", 1.0, 0.3333, 0.4296], ["N", 0.0, 0.5, 0.4161], ["N", 0.1667, 0.8333, 0.4161], ["N", 0.0, 0.0, 0.4161], ["N", 0.1667, 0.3333, 0.4161], ["N", 0.3333, 0.6667, 0.4161], ["N", 0.3333, 0.1667, 0.4161], ["N", 0.5, 0.5, 0.4161], ["N", 0.6667, 0.8333, 0.4161], ["N", 0.5, 0.0, 0.4161], ["N", 0.6667, 0.3333, 0.4161], ["N", 0.8333, 0.6667, 0.4161], ["N", 0.8333, 0.1667, 0.4161], ["Ga", 0.0, 0.5, 0.3746], ["Ga", 0.1667, 0.8333, 0.3746], ["Ga", 0.0, 0.0, 0.3746], ["Ga", 0.1667, 0.3333, 0.3746], ["Ga", 0.3333, 0.6667, 0.3746], ["Ga", 0.3333, 0.1667, 0.3746], ["Ga", 0.5, 0.5, 0.3746], ["Ga", 0.6667, 0.8333, 0.3746], ["Ga", 0.5, 0.0, 0.3746], ["Ga", 0.6667, 0.3333, 0.3746], ["Ga", 0.8333, 0.6667, 0.3746], ["Ga", 0.8333, 0.1667, 0.3746], ["N", 0.1667, 0.6667, 0.361], ["N", 0.3333, 1.0, 0.361], ["N", 0.1667, 0.1667, 0.361], ["N", 0.3333, 0.5, 0.361], ["N", 0.5, 0.8333, 0.361], ["N", 0.5, 0.3333, 0.361], ["N", 0.6667, 0.6667, 0.361], ["N", 0.8333, 1.0, 0.361], ["N", 0.6667, 0.1667, 0.361], ["N", 0.8333, 0.5, 0.361], ["N", 0.0, 0.8333, 0.361], ["N", 1.0, 0.3333, 0.361], ["H", 0.3333, 1.0, 0.3394], ["H", 0.1667, 0.1667, 0.3394], ["H", 0.3333, 0.5, 0.3394], ["H", 0.5, 0.8333, 0.3394], ["H", 0.6667, 0.6667, 0.3394], ["H", 0.6667, 0.1667, 0.3394], ["H", 0.8333, 0.5, 0.3394], ["H", 0.0, 0.8333, 0.3394], ["H", 1.0, 0.3333, 0.3394], ["Ga", 0.0061, 0.5055, 0.9957], ["Ga", 0.1646, 0.8365, 0.9983], ["Ga", 0.9932, 0.9976, 0.0017], ["Ga", 0.165, 0.3351, 0.0064], ["Ga", 0.3351, 0.6755, 0.0005], ["Ga", 0.3361, 0.1735, 0.9991], ["Ga", 0.5009, 0.5023, 0.0012], ["Ga", 0.6641, 0.8333, 0.0019], ["Ga", 0.5044, 0.0053, 0.0007], ["Ga", 0.6697, 0.3366, 0.0018], ["Ga", 0.831, 0.6699, 0.999], ["Ga", 0.8342, 0.1652, 0.9986], ["N", 0.1657, 0.6704, 0.0135], ["N", 0.3337, 0.0044, 0.012], ["N", 0.1649, 0.1668, 0.0132], ["N", 0.3326, 0.5038, 0.0131], ["N", 0.5006, 0.8374, 0.0153], ["N", 0.5013, 0.3366, 0.0147], ["N", 0.6658, 0.6676, 0.0146], ["N", 0.8294, 0.0005, 0.0147], ["N", 0.6726, 0.1712, 0.0138], ["N", 0.8396, 0.5055, 0.0118], ["N", 0.9992, 0.8341, 0.014], ["N", 0.9982, 0.3364, 0.0128], ["Ga", 0.1658, 0.667, 0.0544], ["Ga", 0.333, 0.9998, 0.0542], ["Ga", 0.1668, 0.1652, 0.0556], ["Ga", 0.3349, 0.5024, 0.0557], ["Ga", 0.5002, 0.834, 0.0557], ["Ga", 0.5003, 0.3336, 0.0554], ["Ga", 0.6675, 0.6671, 0.0554], ["Ga", 0.8325, 0.0002, 0.0555], ["Ga", 0.6677, 0.167, 0.0551], ["Ga", 0.8355, 0.5018, 0.054], ["Ga", 0.0, 0.8325, 0.0549], ["Ga", 0.9976, 0.3342, 0.0551], ["N", 0.0, 0.5, 0.0686], ["N", 0.1667, 0.8333, 0.0686], ["N", 0.0, 0.0, 0.0686], ["N", 0.1667, 0.3333, 0.0686], ["N", 0.3333, 0.6667, 0.0686], ["N", 0.3333, 0.1667, 0.0686], ["N", 0.5, 0.5, 0.0686], ["N", 0.6667, 0.8333, 0.0686], ["N", 0.5, 0.0, 0.0686], ["N", 0.6667, 0.3333, 0.0686], ["N", 0.8333, 0.6667, 0.0686], ["N", 0.8333, 0.1667, 0.0686], ["Ga", 0.0, 0.5, 0.1101], ["Ga", 0.1667, 0.8333, 0.1101], ["Ga", 0.0, 0.0, 0.1101], ["Ga", 0.1667, 0.3333, 0.1101], ["Ga", 0.3333, 0.6667, 0.1101], ["Ga", 0.3333, 0.1667, 0.1101], ["Ga", 0.5, 0.5, 0.1101], ["Ga", 0.6667, 0.8333, 0.1101], ["Ga", 0.5, 0.0, 0.1101], ["Ga", 0.6667, 0.3333, 0.1101], ["Ga", 0.8333, 0.6667, 0.1101], ["Ga", 0.8333, 0.1667, 0.1101], ["N", 0.1667, 0.6667, 0.1237], ["N", 0.3333, 1.0, 0.1237], ["N", 0.1667, 0.1667, 0.1237], ["N", 0.3333, 0.5, 0.1237], ["N", 0.5, 0.8333, 0.1237], ["N", 0.5, 0.3333, 0.1237], ["N", 0.6667, 0.6667, 0.1237], ["N", 0.8333, 1.0, 0.1237], ["N", 0.6667, 0.1667, 0.1237], ["N", 0.8333, 0.5, 0.1237], ["N", 0.0, 0.8333, 0.1237], ["N", 1.0, 0.3333, 0.1237], ["Ga", 0.1667, 0.6667, 0.1652], ["Ga", 0.3333, 1.0, 0.1652], ["Ga", 0.1667, 0.1667, 0.1652], ["Ga", 0.3333, 0.5, 0.1652], ["Ga", 0.5, 0.8333, 0.1652], ["Ga", 0.5, 0.3333, 0.1652], ["Ga", 0.6667, 0.6667, 0.1652], ["Ga", 0.8333, 1.0, 0.1652], ["Ga", 0.6667, 0.1667, 0.1652], ["Ga", 0.8333, 0.5, 0.1652], ["Ga", 0.0, 0.8333, 0.1652], ["Ga", 1.0, 0.3333, 0.1652], ["N", 0.0, 0.5, 0.1787], ["N", 0.1667, 0.8333, 0.1787], ["N", 0.0, 0.0, 0.1787], ["N", 0.1667, 0.3333, 0.1787], ["N", 0.3333, 0.6667, 0.1787], ["N", 0.3333, 0.1667, 0.1787], ["N", 0.5, 0.5, 0.1787], ["N", 0.6667, 0.8333, 0.1787], ["N", 0.5, 0.0, 0.1787], ["N", 0.6667, 0.3333, 0.1787], ["N", 0.8333, 0.6667, 0.1787], ["N", 0.8333, 0.1667, 0.1787], ["Ga", 0.0, 0.5, 0.2202], ["Ga", 0.1667, 0.8333, 0.2202], ["Ga", 0.0, 0.0, 0.2202], ["Ga", 0.1667, 0.3333, 0.2202], ["Ga", 0.3333, 0.6667, 0.2202], ["Ga", 0.3333, 0.1667, 0.2202], ["Ga", 0.5, 0.5, 0.2202], ["Ga", 0.6667, 0.8333, 0.2202], ["Ga", 0.5, 0.0, 0.2202], ["Ga", 0.6667, 0.3333, 0.2202], ["Ga", 0.8333, 0.6667, 0.2202], ["Ga", 0.8333, 0.1667, 0.2202], ["N", 0.1667, 0.6667, 0.2338], ["N", 0.3333, 1.0, 0.2338], ["N", 0.1667, 0.1667, 0.2338], ["N", 0.3333, 0.5, 0.2338], ["N", 0.5, 0.8333, 0.2338], ["N", 0.5, 0.3333, 0.2338], ["N", 0.6667, 0.6667, 0.2338], ["N", 0.8333, 1.0, 0.2338], ["N", 0.6667, 0.1667, 0.2338], ["N", 0.8333, 0.5, 0.2338], ["N", 0.0, 0.8333, 0.2338], ["N", 1.0, 0.3333, 0.2338], ["H", 0.3333, 1.0, 0.2554], ["H", 0.1667, 0.1667, 0.2554], ["H", 0.3333, 0.5, 0.2554], ["H", 0.5, 0.8333, 0.2554], ["H", 0.6667, 0.6667, 0.2554], ["H", 0.6667, 0.1667, 0.2554], ["H", 0.8333, 0.5, 0.2554], ["H", 0.0, 0.8333, 0.2554], ["H", 1.0, 0.3333, 0.2554], ["O", 0.473, 0.9886, 0.6365], ["N", 0.4317, 0.2808, 0.7641], ["O", 0.6751, 0.1492, 0.8448], ["O", 0.0139, 0.9885, 0.6328], ["O", 0.1967, 0.6005, 0.9042], ["N", 0.0546, 0.5214, 0.9565], ["Y", 0.6383, 0.6586, 0.6496], ["Ta", 0.89, 0.0465, 0.9316], ["N", 0.6285, 0.1583, 0.7456], ["Ta", 0.1271, 0.1476, 0.6562], ["O", 0.9258, 0.6705, 0.7677], ["N", 0.3508, 0.7247, 0.9619], ["Ta", 0.9138, 0.0372, 0.8092], ["O", 0.2092, 0.4688, 0.7522], ["N", 0.1352, 0.8274, 0.9578], ["N", 0.7339, 0.4762, 0.7391], ["O", 0.5207, 0.6029, 0.773], ["Ta", 0.5137, 0.8671, 0.9392], ["O", 0.5271, 0.9028, 0.8654], ["Y", 0.3124, 0.0881, 0.7952], ["O", 0.1784, 0.2298, 0.7505], ["O", 0.8092, 0.3748, 0.9035], ["O", 0.7425, 0.0615, 0.8011], ["Ta", 0.3713, 0.7213, 0.8807], ["O", 0.9503, 0.6779, 0.9118], ["Ta", 0.0715, 0.5796, 0.8449], ["O", 0.0429, 0.992, 0.9157], ["O", 0.7944, 0.8313, 0.9187], ["O", 0.8271, 0.664, 0.6332], ["N", 0.6305, 0.5022, 0.9162], ["Ta", 0.936, 0.5482, 0.7393], ["O", 0.5454, 0.0168, 0.9627], ["O", 0.4816, 0.4671, 0.6321], ["O", 0.6471, 0.8603, 0.6337], ["O", 0.875, 0.1578, 0.9608], ["O", 0.4058, 0.2177, 0.8311], ["O", 0.654, 0.3752, 0.8648], ["N", 0.6558, 0.5206, 0.6813], ["O", 0.9922, 0.1967, 0.909], ["Y", 0.7062, 0.8371, 0.8734], ["Y", 0.4838, 0.3195, 0.6635], ["Ta", 0.2987, 0.8069, 0.7698], ["N", 0.3322, 0.8169, 0.6798], ["O", 0.6556, 0.3328, 0.963], ["O", 0.4417, 0.8347, 0.7413], ["Y", 0.6439, 0.1655, 0.8906], ["O", 0.3753, 0.8585, 0.9134], ["Ta", 0.6281, 0.6586, 0.9346], ["O", 0.9212, 0.5951, 0.8558], ["O", 0.9312, 0.385, 0.7538], ["O", 0.3375, 0.9884, 0.7488], ["O", 0.7878, 0.8461, 0.7159], ["O", 0.7463, 0.6709, 0.8712], ["Ta", 0.5044, 0.0238, 0.7215], ["Ta", 0.5809, 0.9744, 0.8245], ["O", 0.0288, 0.5224, 0.8085], ["O", 0.0608, 0.9461, 0.7436], ["Y", 0.6459, 0.6169, 0.7199], ["Ta", 0.4544, 0.6139, 0.8102], ["O", 0.0862, 0.0271, 0.8041], ["Ta", 0.819, 0.0186, 0.7069], ["O", 0.9612, 0.9726, 0.9637], ["O", 0.1703, 0.8536, 0.791], ["O", 0.6671, 0.3333, 0.6371], ["N", 0.6886, 0.3516, 0.8007], ["O", 0.6001, 0.8089, 0.8237], ["O", 0.3551, 0.2274, 0.9618], ["Ta", 0.0012, 0.8573, 0.7764], ["O", 0.017, 0.511, 0.6342], ["Y", 0.0054, 0.3938, 0.912], ["O", 0.3107, 0.4283, 0.8013], ["Y", 0.8346, 0.5142, 0.6607], ["O", 0.1709, 0.5271, 0.6834], ["N", 0.6429, 0.0066, 0.6942], ["O", 0.567, 0.5358, 0.8258], ["O", 0.442, 0.9786, 0.8029], ["N", 0.1643, 0.7997, 0.6356], ["O", 0.4422, 0.1186, 0.6958], ["Ta", 0.0411, 0.2898, 0.7586], ["O", 0.6363, 0.8142, 0.9627], ["O", 0.8381, 0.8687, 0.7872], ["O", 0.704, 0.0105, 0.9148], ["O", 0.2766, 0.2472, 0.6851], ["O", 0.3491, 0.7052, 0.7954], ["Ta", 0.52, 0.3255, 0.9398], ["N", 0.147, 0.2917, 0.6346], ["Ta", 0.1891, 0.694, 0.9406], ["Y", 0.3283, 0.6291, 0.7144], ["O", 0.3463, 0.6647, 0.6317], ["O", 0.8958, 0.1292, 0.7391], ["O", 0.9655, 0.1026, 0.6818], ["O", 0.3901, 0.6113, 0.8531], ["O", 0.9607, 0.5807, 0.7012], ["Ta", 0.6233, 0.3162, 0.7611], ["O", 0.2418, 0.7433, 0.8557], ["O", 0.5098, 0.5146, 0.9622], ["O", 0.0137, 0.4058, 0.8608], ["O", 0.87, 0.0081, 0.8469], ["N", 0.0049, 0.2346, 0.7967], ["Ta", 0.1931, 0.6397, 0.6528], ["N", 0.5166, 0.713, 0.9098], ["O", 0.8109, 0.6931, 0.9604], ["N", 0.5257, 0.7167, 0.6848], ["O", 0.4196, 0.4891, 0.7248], ["O", 0.3098, 0.1285, 0.6363], ["Ta", 0.5262, 0.8628, 0.6647], ["Y", 0.2482, 0.1059, 0.72], ["Ta", 0.9829, 0.8318, 0.9368], ["O", 0.1564, 0.6759, 0.7473], ["Ta", 0.788, 0.5465, 0.8887], ["O", 0.4944, 0.1944, 0.9131], ["Y", 0.8563, 0.3021, 0.8158], ["Ta", 0.3566, 0.4125, 0.7612], ["O", 0.1628, 0.9703, 0.6824], ["Ta", 0.5783, 0.3748, 0.8297], ["Ta", 0.2872, 0.9498, 0.6585]]}, "structure_after_r2scan": {"lattice_angstrom": [[9.567, 5.524, 0.0], [-9.567, 5.524, 0.0], [0.0, 0.0, 47.171]], "sites_fractional": [["Ga", 0.0012, 0.5, 0.5948], ["Ga", 0.1621, 0.8255, 0.5958], ["Ga", 0.0043, 0.997, 0.5948], ["Ga", 0.1665, 0.3283, 0.5963], ["Ga", 0.3346, 0.6636, 0.5922], ["Ga", 0.3288, 0.1593, 0.5957], ["Ga", 0.4937, 0.4909, 0.5945], ["Ga", 0.6632, 0.8375, 0.5945], ["Ga", 0.4941, 0.9961, 0.5969], ["Ga", 0.6654, 0.3317, 0.5978], ["Ga", 0.8351, 0.6661, 0.5946], ["Ga", 0.8342, 0.1657, 0.5889], ["N", 0.1665, 0.6628, 0.5804], ["N", 0.3297, 0.9944, 0.5816], ["N", 0.1679, 0.1638, 0.5803], ["N", 0.3306, 0.495, 0.5806], ["N", 0.4982, 0.8349, 0.5806], ["N", 0.4982, 0.3255, 0.5818], ["N", 0.6638, 0.6673, 0.5825], ["N", 0.835, 0.9985, 0.5814], ["N", 0.664, 0.163, 0.5827], ["N", 0.832, 0.4957, 0.5817], ["N", 0.0002, 0.8295, 0.5806], ["N", 0.0004, 0.3331, 0.5813], ["Ga", 0.1664, 0.6669, 0.5396], ["Ga", 0.3323, 0.9993, 0.5405], ["Ga", 0.1676, 0.1666, 0.5399], ["Ga", 0.3328, 0.4987, 0.5397], ["Ga", 0.4997, 0.8343, 0.5396], ["Ga", 0.4994, 0.3316, 0.5405], ["Ga", 0.6662, 0.6665, 0.5405], ["Ga", 0.8341, 0.9985, 0.5393], ["Ga", 0.6642, 0.1664, 0.5401], ["Ga", 0.8328, 0.4992, 0.5404], ["Ga", 0.0006, 0.8328, 0.5398], ["Ga", 0.0022, 0.3352, 0.5395], ["N", 0.0, 0.5, 0.5262], ["N", 0.1667, 0.8333, 0.5262], ["N", 0.0, 0.0, 0.5262], ["N", 0.1667, 0.3333, 0.5262], ["N", 0.3333, 0.6667, 0.5262], ["N", 0.3333, 0.1667, 0.5262], ["N", 0.5, 0.5, 0.5262], ["N", 0.6667, 0.8333, 0.5262], ["N", 0.5, 0.0, 0.5262], ["N", 0.6667, 0.3333, 0.5262], ["N", 0.8333, 0.6667, 0.5262], ["N", 0.8333, 0.1667, 0.5262], ["Ga", 0.0, 0.5, 0.4847], ["Ga", 0.1667, 0.8333, 0.4847], ["Ga", 0.0, 0.0, 0.4847], ["Ga", 0.1667, 0.3333, 0.4847], ["Ga", 0.3333, 0.6667, 0.4847], ["Ga", 0.3333, 0.1667, 0.4847], ["Ga", 0.5, 0.5, 0.4847], ["Ga", 0.6667, 0.8333, 0.4847], ["Ga", 0.5, 0.0, 0.4847], ["Ga", 0.6667, 0.3333, 0.4847], ["Ga", 0.8333, 0.6667, 0.4847], ["Ga", 0.8333, 0.1667, 0.4847], ["N", 0.1667, 0.6667, 0.4711], ["N", 0.3333, 1.0, 0.4711], ["N", 0.1667, 0.1667, 0.4711], ["N", 0.3333, 0.5, 0.4711], ["N", 0.5, 0.8333, 0.4711], ["N", 0.5, 0.3333, 0.4711], ["N", 0.6667, 0.6667, 0.4711], ["N", 0.8333, 1.0, 0.4711], ["N", 0.6667, 0.1667, 0.4711], ["N", 0.8333, 0.5, 0.4711], ["N", 0.0, 0.8333, 0.4711], ["N", 1.0, 0.3333, 0.4711], ["Ga", 0.1667, 0.6667, 0.4296], ["Ga", 0.3333, 1.0, 0.4296], ["Ga", 0.1667, 0.1667, 0.4296], ["Ga", 0.3333, 0.5, 0.4296], ["Ga", 0.5, 0.8333, 0.4296], ["Ga", 0.5, 0.3333, 0.4296], ["Ga", 0.6667, 0.6667, 0.4296], ["Ga", 0.8333, 1.0, 0.4296], ["Ga", 0.6667, 0.1667, 0.4296], ["Ga", 0.8333, 0.5, 0.4296], ["Ga", 0.0, 0.8333, 0.4296], ["Ga", 1.0, 0.3333, 0.4296], ["N", 0.0, 0.5, 0.4161], ["N", 0.1667, 0.8333, 0.4161], ["N", 0.0, 0.0, 0.4161], ["N", 0.1667, 0.3333, 0.4161], ["N", 0.3333, 0.6667, 0.4161], ["N", 0.3333, 0.1667, 0.4161], ["N", 0.5, 0.5, 0.4161], ["N", 0.6667, 0.8333, 0.4161], ["N", 0.5, 0.0, 0.4161], ["N", 0.6667, 0.3333, 0.4161], ["N", 0.8333, 0.6667, 0.4161], ["N", 0.8333, 0.1667, 0.4161], ["Ga", 0.0, 0.5, 0.3746], ["Ga", 0.1667, 0.8333, 0.3746], ["Ga", 0.0, 0.0, 0.3746], ["Ga", 0.1667, 0.3333, 0.3746], ["Ga", 0.3333, 0.6667, 0.3746], ["Ga", 0.3333, 0.1667, 0.3746], ["Ga", 0.5, 0.5, 0.3746], ["Ga", 0.6667, 0.8333, 0.3746], ["Ga", 0.5, 0.0, 0.3746], ["Ga", 0.6667, 0.3333, 0.3746], ["Ga", 0.8333, 0.6667, 0.3746], ["Ga", 0.8333, 0.1667, 0.3746], ["N", 0.1667, 0.6667, 0.361], ["N", 0.3333, 1.0, 0.361], ["N", 0.1667, 0.1667, 0.361], ["N", 0.3333, 0.5, 0.361], ["N", 0.5, 0.8333, 0.361], ["N", 0.5, 0.3333, 0.361], ["N", 0.6667, 0.6667, 0.361], ["N", 0.8333, 1.0, 0.361], ["N", 0.6667, 0.1667, 0.361], ["N", 0.8333, 0.5, 0.361], ["N", 0.0, 0.8333, 0.361], ["N", 1.0, 0.3333, 0.361], ["H", 0.3333, 1.0, 0.3394], ["H", 0.1667, 0.1667, 0.3394], ["H", 0.3333, 0.5, 0.3394], ["H", 0.5, 0.8333, 0.3394], ["H", 0.6667, 0.6667, 0.3394], ["H", 0.6667, 0.1667, 0.3394], ["H", 0.8333, 0.5, 0.3394], ["H", 0.0, 0.8333, 0.3394], ["H", 1.0, 0.3333, 0.3394], ["Ga", 0.0076, 0.5055, 0.9957], ["Ga", 0.1658, 0.8371, 0.9981], ["Ga", 0.9941, 0.9982, 0.0016], ["Ga", 0.1662, 0.3358, 0.0057], ["Ga", 0.3364, 0.6767, 0.9998], ["Ga", 0.3367, 0.1743, 0.9989], ["Ga", 0.5017, 0.5022, 0.0009], ["Ga", 0.6645, 0.8333, 0.0017], ["Ga", 0.5057, 0.0063, 0.0008], ["Ga", 0.6705, 0.3369, 0.0016], ["Ga", 0.8323, 0.6707, 0.9991], ["Ga", 0.8361, 0.1662, 0.9982], ["N", 0.1673, 0.6712, 0.0134], ["N", 0.335, 0.0054, 0.0119], ["N", 0.1657, 0.1674, 0.0132], ["N", 0.3339, 0.5047, 0.0129], ["N", 0.5018, 0.8384, 0.0151], ["N", 0.5025, 0.3372, 0.0146], ["N", 0.6665, 0.6679, 0.0145], ["N", 0.8302, 0.0009, 0.0145], ["N", 0.6744, 0.1721, 0.0137], ["N", 0.8403, 0.506, 0.0118], ["N", 0.0002, 0.8348, 0.0139], ["N", 0.9993, 0.3364, 0.0129], ["Ga", 0.166, 0.6672, 0.0542], ["Ga", 0.333, 1.0, 0.0541], ["Ga", 0.1668, 0.1654, 0.0554], ["Ga", 0.3349, 0.5025, 0.0554], ["Ga", 0.5002, 0.834, 0.0556], ["Ga", 0.5004, 0.3336, 0.0553], ["Ga", 0.6675, 0.6671, 0.0553], ["Ga", 0.8324, 0.0004, 0.0553], ["Ga", 0.668, 0.1671, 0.0549], ["Ga", 0.8355, 0.5018, 0.0539], ["Ga", 0.0001, 0.8326, 0.0548], ["Ga", 0.9977, 0.3341, 0.0549], ["N", 0.0, 0.5, 0.0686], ["N", 0.1667, 0.8333, 0.0686], ["N", 0.0, 0.0, 0.0686], ["N", 0.1667, 0.3333, 0.0686], ["N", 0.3333, 0.6667, 0.0686], ["N", 0.3333, 0.1667, 0.0686], ["N", 0.5, 0.5, 0.0686], ["N", 0.6667, 0.8333, 0.0686], ["N", 0.5, 0.0, 0.0686], ["N", 0.6667, 0.3333, 0.0686], ["N", 0.8333, 0.6667, 0.0686], ["N", 0.8333, 0.1667, 0.0686], ["Ga", 0.0, 0.5, 0.1101], ["Ga", 0.1667, 0.8333, 0.1101], ["Ga", 0.0, 0.0, 0.1101], ["Ga", 0.1667, 0.3333, 0.1101], ["Ga", 0.3333, 0.6667, 0.1101], ["Ga", 0.3333, 0.1667, 0.1101], ["Ga", 0.5, 0.5, 0.1101], ["Ga", 0.6667, 0.8333, 0.1101], ["Ga", 0.5, 0.0, 0.1101], ["Ga", 0.6667, 0.3333, 0.1101], ["Ga", 0.8333, 0.6667, 0.1101], ["Ga", 0.8333, 0.1667, 0.1101], ["N", 0.1667, 0.6667, 0.1237], ["N", 0.3333, 1.0, 0.1237], ["N", 0.1667, 0.1667, 0.1237], ["N", 0.3333, 0.5, 0.1237], ["N", 0.5, 0.8333, 0.1237], ["N", 0.5, 0.3333, 0.1237], ["N", 0.6667, 0.6667, 0.1237], ["N", 0.8333, 1.0, 0.1237], ["N", 0.6667, 0.1667, 0.1237], ["N", 0.8333, 0.5, 0.1237], ["N", 0.0, 0.8333, 0.1237], ["N", 1.0, 0.3333, 0.1237], ["Ga", 0.1667, 0.6667, 0.1652], ["Ga", 0.3333, 1.0, 0.1652], ["Ga", 0.1667, 0.1667, 0.1652], ["Ga", 0.3333, 0.5, 0.1652], ["Ga", 0.5, 0.8333, 0.1652], ["Ga", 0.5, 0.3333, 0.1652], ["Ga", 0.6667, 0.6667, 0.1652], ["Ga", 0.8333, 1.0, 0.1652], ["Ga", 0.6667, 0.1667, 0.1652], ["Ga", 0.8333, 0.5, 0.1652], ["Ga", 0.0, 0.8333, 0.1652], ["Ga", 1.0, 0.3333, 0.1652], ["N", 0.0, 0.5, 0.1787], ["N", 0.1667, 0.8333, 0.1787], ["N", 0.0, 0.0, 0.1787], ["N", 0.1667, 0.3333, 0.1787], ["N", 0.3333, 0.6667, 0.1787], ["N", 0.3333, 0.1667, 0.1787], ["N", 0.5, 0.5, 0.1787], ["N", 0.6667, 0.8333, 0.1787], ["N", 0.5, 0.0, 0.1787], ["N", 0.6667, 0.3333, 0.1787], ["N", 0.8333, 0.6667, 0.1787], ["N", 0.8333, 0.1667, 0.1787], ["Ga", 0.0, 0.5, 0.2202], ["Ga", 0.1667, 0.8333, 0.2202], ["Ga", 0.0, 0.0, 0.2202], ["Ga", 0.1667, 0.3333, 0.2202], ["Ga", 0.3333, 0.6667, 0.2202], ["Ga", 0.3333, 0.1667, 0.2202], ["Ga", 0.5, 0.5, 0.2202], ["Ga", 0.6667, 0.8333, 0.2202], ["Ga", 0.5, 0.0, 0.2202], ["Ga", 0.6667, 0.3333, 0.2202], ["Ga", 0.8333, 0.6667, 0.2202], ["Ga", 0.8333, 0.1667, 0.2202], ["N", 0.1667, 0.6667, 0.2338], ["N", 0.3333, 1.0, 0.2338], ["N", 0.1667, 0.1667, 0.2338], ["N", 0.3333, 0.5, 0.2338], ["N", 0.5, 0.8333, 0.2338], ["N", 0.5, 0.3333, 0.2338], ["N", 0.6667, 0.6667, 0.2338], ["N", 0.8333, 1.0, 0.2338], ["N", 0.6667, 0.1667, 0.2338], ["N", 0.8333, 0.5, 0.2338], ["N", 0.0, 0.8333, 0.2338], ["N", 1.0, 0.3333, 0.2338], ["H", 0.3333, 1.0, 0.2554], ["H", 0.1667, 0.1667, 0.2554], ["H", 0.3333, 0.5, 0.2554], ["H", 0.5, 0.8333, 0.2554], ["H", 0.6667, 0.6667, 0.2554], ["H", 0.6667, 0.1667, 0.2554], ["H", 0.8333, 0.5, 0.2554], ["H", 0.0, 0.8333, 0.2554], ["H", 1.0, 0.3333, 0.2554], ["O", 0.4749, 0.9889, 0.636], ["N", 0.455, 0.2889, 0.765], ["O", 0.677, 0.1454, 0.8455], ["O", 0.02, 0.9901, 0.6325], ["O", 0.1978, 0.6007, 0.9037], ["N", 0.0565, 0.519, 0.9566], ["Y", 0.6513, 0.6644, 0.6516], ["Ta", 0.8921, 0.0449, 0.9314], ["N", 0.642, 0.1569, 0.7458], ["Ta", 0.1299, 0.1487, 0.6563], ["O", 0.9349, 0.677, 0.7632], ["N", 0.3518, 0.7231, 0.9612], ["Ta", 0.9247, 0.0375, 0.8094], ["O", 0.2253, 0.467, 0.7519], ["N", 0.1392, 0.8269, 0.9577], ["N", 0.7506, 0.4688, 0.7375], ["O", 0.5352, 0.6094, 0.7729], ["Ta", 0.5177, 0.8707, 0.9391], ["O", 0.5331, 0.8983, 0.8653], ["Y", 0.3219, 0.0921, 0.7947], ["O", 0.1977, 0.2312, 0.7517], ["O", 0.813, 0.374, 0.9041], ["O", 0.7509, 0.0609, 0.8018], ["Ta", 0.378, 0.7206, 0.8802], ["O", 0.9552, 0.6779, 0.9124], ["Ta", 0.0775, 0.5805, 0.8455], ["O", 0.042, 0.9888, 0.9153], ["O", 0.7956, 0.8313, 0.919], ["O", 0.8326, 0.6611, 0.6329], ["N", 0.6355, 0.5029, 0.9165], ["Ta", 0.9546, 0.5501, 0.7371], ["O", 0.545, 0.017, 0.9628], ["O", 0.4926, 0.4762, 0.6328], ["O", 0.6496, 0.8594, 0.6336], ["O", 0.8793, 0.1598, 0.9605], ["O", 0.4214, 0.2202, 0.8303], ["O", 0.6675, 0.3789, 0.8644], ["N", 0.6648, 0.5201, 0.6819], ["O", 0.9899, 0.1922, 0.9078], ["Y", 0.7129, 0.8387, 0.8727], ["Y", 0.4888, 0.3237, 0.6639], ["Ta", 0.3111, 0.8101, 0.7697], ["N", 0.3363, 0.8189, 0.6799], ["O", 0.6564, 0.33, 0.9628], ["O", 0.4522, 0.8377, 0.7411], ["Y", 0.645, 0.1691, 0.8909], ["O", 0.384, 0.8608, 0.9125], ["Ta", 0.629, 0.6586, 0.9346], ["O", 0.9333, 0.6037, 0.8571], ["O", 0.9536, 0.3872, 0.7501], ["O", 0.3461, 0.9898, 0.7482], ["O", 0.7954, 0.8427, 0.7128], ["O", 0.7497, 0.6702, 0.8716], ["Ta", 0.515, 0.0271, 0.7217], ["Ta", 0.588, 0.9739, 0.8243], ["O", 0.0309, 0.5227, 0.8093], ["O", 0.0711, 0.9531, 0.7433], ["Y", 0.6667, 0.6148, 0.7217], ["Ta", 0.4691, 0.6171, 0.8103], ["O", 0.0956, 0.027, 0.8043], ["Ta", 0.8258, 0.0176, 0.7069], ["O", 0.9652, 0.9736, 0.9635], ["O", 0.1789, 0.8542, 0.79], ["O", 0.6689, 0.3329, 0.6366], ["N", 0.708, 0.3534, 0.801], ["O", 0.6137, 0.8111, 0.8243], ["O", 0.3538, 0.2275, 0.9617], ["Ta", 0.011, 0.8589, 0.7755], ["O", 0.0227, 0.5134, 0.6343], ["Y", 0.0077, 0.391, 0.9124], ["O", 0.3266, 0.432, 0.8014], ["Y", 0.838, 0.5101, 0.6604], ["O", 0.1838, 0.5246, 0.6837], ["N", 0.6495, 0.0067, 0.6941], ["O", 0.586, 0.5404, 0.8242], ["O", 0.4519, 0.9806, 0.8018], ["N", 0.169, 0.8017, 0.6356], ["O", 0.4508, 0.1209, 0.6958], ["Ta", 0.0553, 0.2881, 0.7585], ["O", 0.6376, 0.814, 0.9626], ["O", 0.849, 0.873, 0.7863], ["O", 0.7037, 0.0082, 0.9153], ["O", 0.28, 0.2483, 0.685], ["O", 0.3647, 0.7093, 0.7952], ["Ta", 0.5213, 0.3272, 0.9401], ["N", 0.1515, 0.2914, 0.6342], ["Ta", 0.1884, 0.6902, 0.9404], ["Y", 0.3406, 0.6282, 0.7148], ["O", 0.3432, 0.6639, 0.6318], ["O", 0.9133, 0.1257, 0.7391], ["O", 0.9639, 0.1039, 0.6803], ["O", 0.4018, 0.6118, 0.8531], ["O", 0.9795, 0.5858, 0.699], ["Ta", 0.6429, 0.3172, 0.7616], ["O", 0.2517, 0.7434, 0.8547], ["O", 0.511, 0.5113, 0.9618], ["O", 0.0122, 0.4026, 0.8607], ["O", 0.8803, 0.0105, 0.8473], ["N", 0.0142, 0.2343, 0.7967], ["Ta", 0.1965, 0.6406, 0.6545], ["N", 0.5163, 0.7075, 0.9098], ["O", 0.8156, 0.6943, 0.9606], ["N", 0.5268, 0.7158, 0.6839], ["O", 0.4392, 0.4915, 0.725], ["O", 0.3161, 0.1319, 0.6359], ["Ta", 0.5302, 0.8636, 0.665], ["Y", 0.2587, 0.1076, 0.7196], ["Ta", 0.9859, 0.831, 0.9371], ["O", 0.1692, 0.6758, 0.7471], ["Ta", 0.7925, 0.5469, 0.889], ["O", 0.4943, 0.1992, 0.9126], ["Y", 0.8682, 0.2979, 0.8187], ["Ta", 0.3747, 0.4159, 0.7614], ["O", 0.1684, 0.9747, 0.682], ["Ta", 0.5934, 0.3773, 0.8287], ["Ta", 0.292, 0.9519, 0.6582]]}, "definitions": "The barrier for holes is the channel's valence edge less the insulator's, and that for electrons is the insulator's conduction edge less the channel's. By our own rule, the glass's valence edge passes over one filled level for every 20 anions, which in oxides usually puts it 0.2 to 0.7 eV under the highest, and with nitrogen can put it further. Its conduction edge passes over up to as many empty levels that are spread over fewer than ten atoms.", "run_times": ["r²SCAN and HSE06 on the channel's crystal (4 atoms): 11 s on 16 vCPUs (Intel Xeon).", "melt, quench and vibrations of the glass with PET-MAD, 6 runs (99 atoms): 1,079 to 2,086 s each on 4 vCPUs (AMD EPYC, Intel Xeon).", "r²SCAN relaxation of the glass in the DFT code, 6 runs (99 atoms): 281 to 701 s each on 16 vCPUs (Intel Xeon).", "levels of the glass in the DFT code, once with HSE06 and twice with dielectric-dependent PBE0, 6 runs (99 atoms): 292 to 492 s each on 16 vCPUs (Intel Xeon).", "melt and quench of the insulator on the channel with PET-MAD, 10 runs (284 atoms): 744 to 3,537 s each on 16 vCPUs (AMD EPYC, Intel Xeon).", "r²SCAN relaxation of the stack in the DFT code, 10 runs (374 atoms): 441 to 2,018 s each on 16 vCPUs (Intel Xeon)."]}